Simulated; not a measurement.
{"formula": "SrHfS3", "space_group": "Pnma", "property": "point defect", "of": {"defect": "Hf vacancy"}, "method": {"name": "HSE06 supercell at one k-point, with the atoms held where r²SCAN left them after a search in PBEsol, and corrected for its size", "program": "VASP 6.6.1, with our DFT code for the band gap and the permittivities, and pydefect 0.10.1 for the correction", "known_error": "This sort of defect wasn't checked systematically, but donors' levels deeper than 0.1 eV were 0.3 eV from measured ones on average, and anion vacancies' 0.5 eV."}, "notes": ["Charges from +4 to −4 were calculated, in a supercell of 60 atoms whose images lie 9.8 Å apart. There, at one mean-value k-point, away from Γ, VASP relaxed 69 defect structures with PBEsol, and then, with r²SCAN, the best at each charge that the defect held. A relaxation stops, often at its first step in the second functional, once it is predicted to gain under 4 meV more in the first or 8 meV in the second, and that gain is counted. One that runs out of steps may have up to 50 meV left. The size correction (after Kumagai and Oba) uses a static permittivity of 36 to 40 by axis.", "At a charge of −2 or above, the vacancy's holes can bond the anions around it in many ways. So further starting structures brought those anions together, or moved one towards the empty site. The most promising new structures, if any, were also relaxed in r²SCAN, and count where it finds them clearly lower. A still lower one isn't ruled out.", "Only the nearest neighbours are listed, so longer bonds may be left out.", "The remaining notes are on the crystal's structure and ground state.", "The gap in r²SCAN is typically 20 to 30% too narrow, by our tests.", "With spin–orbit coupling a gap in r²SCAN is usually too narrow, so it needn't be nearer the real one than the gap without."], "caution": "The crystal's structure or ground state is in some doubt; see the notes after the results.", "values": {"host_band_gap_eV": 2.32, "stable_charges": [4, 2, 0, -4], "transition_levels": [{"charges": "+4/+2", "above_valence_band_eV": 0.56, "below_conduction_band_eV": 1.77}, {"charges": "+2/0", "above_valence_band_eV": 0.85, "below_conduction_band_eV": 1.48}, {"charges": "0/-4", "above_valence_band_eV": 1.36, "below_conduction_band_eV": 0.96}]}, "structure": {"cell": {"a": 7.088, "b": 9.746, "c": 6.741}, "sites": [["Sr", "4c", 0.0768, 0.25, 0.4768], ["Hf", "4a", 0, 0, 0], ["S", "4c", 0.4823, 0.25, 0.5941], ["S", "8d", 0.1981, 0.548, 0.694]], "relaxed_in": "r²SCAN", "starting_structure": "a calculated one from the Materials Project"}, "ground_state": {"method": "r²SCAN", "program": "our DFT code", "energy_above_hull_meV_per_atom": 7, "magnetic_order": "none"}, "notes_on_the_results": {"notes": ["VASP then ran HSE06 on ten of the defect's structures and on the perfect cell, with the atoms held. Those are the states that were stable in r²SCAN or might become so, and the hybrid hasn't tested any other charge. The valence-band top is the perfect cell's highest level, moved by r²SCAN's step from its k-point to the true top, and the gap of 2.3 eV is HSE06's by our DFT code. These values leave out spin–orbit coupling, which narrows the ground state's gap by 0.11 eV.", "As the Fermi level rises through the gap, the defect's charge goes from +4 to +2, then 0, then −4. (+4/+2) lies 0.56 eV above the valence-band top and 1.77 eV below the conduction-band bottom. It takes more than one electron at once (negative U), and there the charge +3 lies 0.50 eV higher. (+2/0) lies 0.85 eV above the valence-band top and 1.48 eV below the conduction-band bottom. It takes more than one electron at once (negative U), and there the charge +1 lies 0.60 eV higher. (0/−4) lies 1.36 eV above the valence-band top and 0.96 eV below the conduction-band bottom. It takes more than one electron at once (negative U), and there the charge −1 lies 0.60 eV higher, −2 lies 0.51 eV higher and −3 lies 0.46 eV higher.", "Counting from the valence-band top, the study from r²SCAN's energies, in the same gap, has (+4/+2) at 0.50 eV; (+2/0) at 0.74 eV; (0/−4) at 1.27 eV.", "At a charge of −4, its 6 nearest S (at first 2.52 to 2.55 Å away) move about 0.1 Å outwards. At a charge of 0, one S atom nearby moves 2.1 Å towards the site, and then has 2 S at 2.07 to 2.11 Å. At a charge of +2, one S atom nearby moves 2.3 Å, into the empty site, and then has 2 S at 2.05 Å, while one other S atom moves 1.4 Å, and 4 atoms have between them formed 3 S–S bonds of 2.05 to 2.08 Å. At a charge of +4, one S atom nearby moves 2.2 Å, and then has 2 S at 2.09 Å, while one other S atom moves 2.2 Å, and 6 atoms have between them formed 4 S–S bonds of 2.06 to 2.13 Å.", "The remaining notes are on the crystal's structure and ground state.", "The crystal lies 7 meV per atom above another structure of this formula, one from OQMD in space group Pnma too but with its atoms arranged differently."]}, "run_times": {"this_property": ["Our DFT code, r²SCAN single point (20 atoms, 24 k-points): 33 s on 4 vCPUs (AMD EPYC).", "Our DFT code, HSE06 single point with band energies (20 atoms, 24 k-points, bands at 5 k-points): 4.3 min on 16 vCPUs (AMD EPYC).", "Our DFT code, r²SCAN single point with band energies (20 atoms, 54 k-points, bands at 4 k-points): 37 s on 4 vCPUs (AMD EPYC).", "Our DFT code, r²SCAN DFPT Γ-point phonons, permittivity and Born charges with their ground state (20 atoms, 36 k-points, further k-points of its own for the field's response): 3.1 min on 16 vCPUs (AMD EPYC).", "pydefect, finite-size charge corrections, 79 runs: 2 to 5 s each on 4 vCPUs, summing to 3.4 min.", "Its runs, timed or not, include those on the perfect crystal, and the semilocal search for the defect's structures."]}}